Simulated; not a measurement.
{"formula": "Ca2PdZn6", "space_group": "P-3m1", "property": "plasma frequency and Fermi velocity", "method": {"name": "r²SCAN", "program": "The DFT code and BoltzTraP2 26.3.1", "known_error": "In our tests on 28 metals, its plasma frequencies missed the measured ones by 13% in the median and were mostly too high, most of all in the magnets Fe and FeSn, at 1.7 and 2.6 times the measured."}, "notes": ["BoltzTraP2 interpolated the bands from 2839 irreducible k-points. The sums over the Fermi surface are at 300 K, without spin–orbit coupling. The plasma frequency is Drude's, unscreened. All electrons are taken to have one mean free path λ, which isn't calculated. Correlations that make electrons heavier are left out."], "structure": {"cell": {"a": 5.62, "c": 5.949}, "sites": [["Ca", "2d", "1/3", "2/3", 0.1387], ["Pd", "1a", 0, 0, 0], ["Zn", "6i", 0.1749, 0.8251, 0.6641]], "relaxed_in": "r²SCAN", "starting_structure": "a calculated one from the Alexandria database"}, "values": {"plasma_frequency_eV": 5.02, "rms_fermi_velocity_1e5_m_per_s": 6.7, "resistivity_times_mean_free_path_1e-16_ohm_m2": 14.1, "lowest_plasma_frequency_eV": 4.57, "highest_plasma_frequency_eV": 5.23, "resistivity_times_mean_free_path_along_best_axis_1e-16_ohm_m2": 13.2, "resistivity_times_mean_free_path_along_worst_axis_1e-16_ohm_m2": 16.1}, "ground_state": {"method": "r²SCAN", "program": "dft", "energy_above_hull_meV_per_atom": 41, "magnetic_order": "none"}, "notes_on_the_results": {"notes": ["The plasma frequency is 5.23 eV in the ab plane and 4.57 along c, with a root mean square of 5.02. On their own k-mesh, these sums have 0.39 states per eV and atom at the Fermi level.", "The resistivity times λ is 13.2 × 10⁻¹⁶ Ω m² in the ab plane and 16.1 along c, with a harmonic mean of 14.1."]}, "run_times": {"this_property": ["r²SCAN single point with band energies (9 atoms, 336 k-points, bands at 62 k-points): 16 s on 4 vCPUs (AMD EPYC).", "r²SCAN single point with band energies, 9 runs (9 atoms, 336 k-points): from 7 s (bands at 320 k-points) to 26 s (bands at 1,419 k-points) on 16 vCPUs (AMD EPYC), summing to 2.4 min.", "BoltzTraP2, band interpolation and Boltzmann transport, 5 runs (9 atoms, 5 bands): from 9 s (394 irreducible k-points) to 63 s (2,839 irreducible k-points) on 4 vCPUs (AMD EPYC), summing to 1.9 min.", "Together these used 46 vCPU-minutes."]}}